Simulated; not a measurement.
{"formula": "FeInCrF6", "space_group": "C2", "property": "relaxed structure and formation energy", "method": {"name": "r²SCAN+U (U = 2.5 eV on Fe and 1 eV on Cr)", "program": "dft", "known_error": "On oxides and halides with a U in our tests, it missed measured formation enthalpies by 0.03 eV per atom and volumes by 1% on average. Its competing phases and elements may have used one too. Put on one zero, their energies agreed within 0.13 meV per atom in nine of ten, but about one magnetic run in fifty ended in another state."}, "notes": ["A learned potential took the relaxation's first steps, and DFT finished it. No distortion of lower symmetry was looked for, except any that an order of spins or orbitals brings, so the crystal may be unstable against one.", "The hull is built from a list of measured and predicted phases of these elements, in the same method. Most of those were relaxed by a learned potential and then loosely by DFT, which in a few left the potential's cell as it was.", "The energies of the metals with a U, and of O₂, F₂ and Cl₂, each have a shift that is fitted to measured formation enthalpies.", "In our tests on fluorides of Cr and Co, the method favoured the metal's higher valence by about 0.2 eV per metal atom, which bears on the energy above the hull.", "A label such as F1 counts that element's sites, in the structure's order.", "The crystal's structure is within 0.1 Å of space group P312.", "The formation energy is relative to Fe's fitted energy, tetragonal In, Cr's fitted energy and F₂'s fitted energy.", "Our list of phases has no other structure of this formula, so none was compared.", "In our tests on five chlorides and bromides, the gap in r²SCAN with a U was up to 1.5 eV too narrow. We have tested no fluoride, whose gap may be several eV too narrow.", "r²SCAN+U can choose the wrong magnetic order, or give one to a crystal that really has none.", "With a U, an order of the d orbitals can distort a crystal far more than it really does."], "caution": "Some of these results are doubtful; see the notes after them.", "structure": {"cell": {"a": 5.353, "b": 9.336, "c": 5.893, "beta": 90.18}, "sites": [["Fe", "2a", 0, 0, 0], ["In", "2b", 0, 0.6639, 0.5], ["Cr", "2a", 0, 0.3327, 0], ["F", "4c", 0.1257, 0.1765, 0.8201], ["F", "4c", 0.1631, 0.4732, 0.8163], ["F", "4c", 0.1975, 0.8448, 0.8243]], "relaxed_in": "r²SCAN+U (U = 2.5 eV on Fe and 1 eV on Cr)", "before_relaxation": {"source": "a calculated one from the Alexandria database", "space_group": "P312", "cell": {"a": 5.525, "c": 5.649}, "sites": [["Fe", "1a", 0, 0, 0], ["In", "1d", "1/3", "2/3", 0.5], ["Cr", "1e", "2/3", "1/3", 0], ["F", "6l", 0.3547, 0.0527, 0.8113]]}}, "values": {"formation_energy_eV_per_atom": -2.575, "energy_above_hull_meV_per_atom": 43, "band_gap_eV": 2.39, "gap_is_direct": false, "least_direct_gap_eV": 3.13, "density_g_per_cm3": 3.8, "volume_Å3_per_atom": 16.36, "magnetic_order": "ferromagnetic", "kind_of_order_is_decided_in_this_method": false, "net_moment_μB_per_formula_unit": 7.0, "dimensions_of_bonding": 3, "is_polar": false, "nearest_neighbours_Å": {"Cr–F": 1.91, "Fe–F": 2.07, "In–F": 2.72}, "neighbours": {"Fe": "6 F (4 at 2.07 and 2 at 2.12 Å) [FeF₆ octahedron, angles 75 to 98°]", "In": "6 F (2 at 2.72 and 4 at 2.76 Å) [InF₆ octahedron, angles 77 to 105°]", "Cr": "6 F (2 at 1.91 and 4 at 1.92 Å) [CrF₆ octahedron, angles 82 to 93°]", "F1": "1 Cr at 1.92 Å, 1 Fe at 2.07 Å (Cr–F–Fe 102°) and 1 In at 2.76 Å", "F2": "1 Cr at 1.91 Å, 1 Fe at 2.12 Å (Cr–F–Fe 100°) and 1 In at 2.72 Å", "F3": "1 Cr at 1.92 Å, 1 Fe at 2.07 Å (Cr–F–Fe 102°) and 1 In at 2.76 Å"}, "shortest_distances_of_other_pairs_Å": {"Fe–Cr": 3.1}, "lowest_mixture_of_other_formulas": [{"formula": "CrF3", "space_group": "R-3c", "share_of_atoms": 0.444, "formation_energy_eV_per_atom": -3.044, "structure_is_from": "the Materials Project"}, {"formula": "FeF2", "space_group": "P4_2/mnm", "share_of_atoms": 0.333, "formation_energy_eV_per_atom": -2.537, "structure_is_from": "the Materials Project"}, {"formula": "InF2", "space_group": "C2/c", "share_of_atoms": 0.167, "formation_energy_eV_per_atom": -2.512, "structure_is_from": "Alexandria"}, {"formula": "In", "share_of_atoms": 0.056}], "energy_above_that_mixture_meV_per_atom": 43}, "notes_on_the_results": {"notes": ["Another state ties with parallel spins, which are shown by convention.", "The crystal's relaxation began in space group P312 with 9 atoms in the primitive cell, and didn't keep that symmetry.", "Through its 6 F, Fe shares edges with 3 Cr, and corners with 6 In. Through its 6 F, In shares corners with 6 Fe and 6 Cr. Through its 6 F, Cr shares edges with 3 Fe, and corners with 6 In.", "The magnetic order is undecided, since the lowest states are too close to rank with confidence.", "The gap depends on the order: in r²SCAN+U and on the same k-points, another state, with opposed spins and no net moment, has a gap that is 0.15 eV wider.", "Occupations of the d shells' natural orbitals, out of 1 for each spin, with U = 1 eV on Cr and 2.5 eV on Fe: Fe, majority 1.00 × 5 and minority 0.99, 0.08, 0.07, 0.03 × 2; Cr, majority 0.98 × 2, 0.97, 0.25, 0.24 and minority 0.20 × 2, 0.09 × 2, 0.08.", "The electrons with a U may settle in several states, and this is the lowest that a search found in this cell. The orbitals with a U have less symmetry than the starting structure, and the atoms were free to follow.", "The band gap runs from the top of the valence bands at the zone-boundary point k = (0.5, 0.5, 0) in the minority spin to the bottom of the conduction bands at a point near k = (0.66, 0, 0.34) in the other. The least direct gap within one spin lies at a point near k = (0.66, 0, 0.34). Here k is in the reciprocal axes of the conventional cell."]}, "run_times": {"relaxation_and_ground_state": ["The learned potential PET-OMat, first guess at the structure, which DFT may not use (9 atoms): 9 s on 4 vCPUs (AMD EPYC).", "r²SCAN+U single point (9 atoms, 81 k-points, spin-polarised): 17 s on 4 vCPUs (AMD EPYC).", "r²SCAN+U search for the lowest filling of the orbitals, 3 runs (9 atoms, 3×3×3 k-mesh, spin-polarised, light settings): 20 s to 2.1 min each on 4 vCPUs (AMD EPYC), summing to 3.9 min.", "r²SCAN+U single point, 20 runs: from 11 s (9 atoms, 36 k-points, spin-polarised, light settings) to 38 s (9 atoms, 60 k-points, spin-polarised) on 4 vCPUs (AMD EPYC), summing to 6.7 min.", "r²SCAN+U single point, 5 runs (spin-polarised, light settings): from 11 s to 16 s (both of those: 18 atoms, 40 k-points) on 16 vCPUs (AMD EPYC), summing to 68 s.", "r²SCAN+U relaxation (9 atoms, 81 k-points, spin-polarised, 8 steps): 57 s on 4 vCPUs (AMD EPYC).", "r²SCAN+U relaxation, 6 runs (spin-polarised): from 10 s (9 atoms, 60 k-points, 2 steps) to 6.2 min (36 atoms, 80 k-points, 14 steps) on 16 vCPUs (AMD EPYC), summing to 7.7 min.", "r²SCAN+U single point with band energies, 3 runs (9 atoms, 320 k-points, spin-polarised): from 19 s (bands at 19 k-points) to 23 s (bands at 116 k-points) on 16 vCPUs (AMD EPYC), summing to 63 s.", "Together these used 3.4 vCPU-hours."]}}